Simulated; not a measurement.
{"formula": "C30H44P2PtS2", "space_group": "P-1", "property": "Bader charges", "method": {"name": "r²SCAN+rVV10, with Bader's analysis of an all-electron density by linearised augmented plane waves (LAPW), on the structure that was relaxed by PAW", "program": "dft", "known_error": "We give no figure for the error by LAPW, which is used since the crystal has a C–C bond under 1.3 Å. How the electrons of a short C–C bond, triple or double, are divided between its two carbons is sensitive to the method and the basis, so those carbons' own charges are less sure than an element's mean."}, "notes": ["Sites are numbered by element in the order of the structure's list, and are given only where an element's atoms differ by 0.05 e or more.", "A Bader charge is not an oxidation state: in a salt it's usually smaller, and in an alloy it also counts how the atoms share the space.", "Our own script averages the atoms' charges, and gives any maximum of the density on a bond between two like atoms of a non-metal or metalloid to those atoms.", "The values leave out spin–orbit coupling.", "The remaining notes are on the crystal's structure and ground state.", "In a crystal of molecules, the gap in r²SCAN+rVV10 was typically 35 to 45% narrower than by G₀W₀ in our tests."], "structure": {"cell": {"a": 8.609, "b": 9.237, "c": 11.064, "alpha": 97, "beta": 103.17, "gamma": 116.78}, "sites": [["Pt", "1a", 0, 0, 0], ["C", "2i", 0.1283, 0.2949, 0.2881], ["C", "2i", 0.1505, 0.1863, 0.3761], ["C", "2i", 0.1707, 0.4285, 0.0752], ["C", "2i", 0.1902, 0.0449, 0.9142], ["C", "2i", 0.2029, 0.7011, 0.5391], ["C", "2i", 0.2437, 0.4597, 0.9625], ["C", "2i", 0.2627, 0.8521, 0.2108], ["C", "2i", 0.2936, 0.8159, 0.3306], ["C", "2i", 0.3061, 0.0696, 0.8601], ["C", "2i", 0.3937, 0.8917, 0.149], ["C", "2i", 0.4051, 0.1291, 0.6721], ["C", "2i", 0.4251, 0.3142, 0.1949], ["C", "2i", 0.4379, 0.1016, 0.7953], ["C", "2i", 0.4389, 0.5103, 0.7188], ["C", "2i", 0.4632, 0.8298, 0.3895], ["P", "2i", 0.185, 0.2616, 0.1417], ["H", "2i", 0.0145, 0.7334, 0.7449], ["H", "2i", 0.0243, 0.39, 0.0467], ["H", "2i", 0.0679, 0.0535, 0.3254], ["H", "2i", 0.0919, 0.6503, 0.5803], ["H", "2i", 0.1065, 0.2051, 0.459], ["H", "2i", 0.1346, 0.8486, 0.1647], ["H", "2i", 0.1897, 0.3436, 0.8891], ["H", "2i", 0.2076, 0.5443, 0.9178], ["H", "2i", 0.2135, 0.429, 0.3369], ["H", "2i", 0.24, 0.6053, 0.5152], ["H", "2i", 0.2413, 0.5433, 0.1533], ["H", "2i", 0.2743, 0.119, 0.6249], ["H", "2i", 0.2935, 0.2168, 0.4123], ["H", "2i", 0.2991, 0.4901, 0.6951], ["H", "2i", 0.3198, 0.8124, 0.6092], ["H", "2i", 0.3658, 0.9186, 0.0561], ["H", "2i", 0.3931, 0.5194, 0.9951], ["H", "2i", 0.4273, 0.2166, 0.2413], ["H", "2i", 0.4416, 0.4142, 0.7661], ["H", "2i", 0.4576, 0.2915, 0.1071], ["H", "2i", 0.467, 0.4886, 0.6288], ["H", "2i", 0.4942, 0.8099, 0.4843], ["S", "2i", 0.1137, 0.7516, 0.3969]], "relaxed_in": "r²SCAN+rVV10", "starting_structure": "a measured one from the Crystallography Open Database"}, "values": {"mean_charges_e": {"Pt": 0.19, "C": -0.17, "P": 1.9, "H": 0.02, "S": 0.08}, "charges_of_unlike_sites_e": {"C1": -0.57, "C2": 0.04, "C3": -0.57, "C4": -0.13, "C5": -0.09, "C6": 0.04, "C7": -0.03, "C8": -0.18, "C9": -0.47, "C10": -0.02, "C11": -0.01, "C12": -0.59, "C13": 0.06, "C14": 0.03, "C15": -0.01, "H1": 0.03, "H2": 0.02, "H3": 0.03, "H4": 0.04, "H5": 0.0, "H6": 0.05, "H7": 0.02, "H8": 0.0, "H9": 0.0, "H10": 0.02, "H11": 0.03, "H12": 0.04, "H13": -0.02, "H14": 0.01, "H15": 0.05, "H16": 0.06, "H17": -0.01, "H18": 0.02, "H19": 0.01, "H20": 0.05, "H21": -0.02, "H22": 0.02}, "mean_basin_volumes_Å3": {"Pt": 22.4, "C": 11.0, "P": 9.6, "H": 6.7, "S": 28.0}}, "ground_state": {"method": "r²SCAN+rVV10", "program": "dft", "energy_above_hull_meV_per_atom": 147, "magnetic_order": "none"}, "notes_on_the_results": {"notes": ["The basins leave out 2% of the cell, where the density is under 0.001 electrons per bohr³.", "The remaining notes are on the crystal's structure and ground state.", "Its volume ends 5% smaller than in the measured structure from which it began. The calculation leaves out thermal and zero-point expansion.", "The crystal's relaxation began in space group P1 with 79 atoms in the primitive cell, and ended within 0.03 Å of the higher symmetry of space group P-1."]}, "run_times": {"this_property": ["r²SCAN+rVV10 all-electron LAPW single point with Bader charges (79 atoms, 60 k-points): 17 min on 16 vCPUs (Intel Xeon)."]}}